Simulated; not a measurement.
{"formula": "Cr3NiB6", "space_group": "Amm2", "property": "relaxed structure and formation energy", "method": {"name": "r²SCAN", "program": "dft", "known_error": "On magnetic metals in our tests, it missed measured formation enthalpies by 0.08 eV per atom and volumes by 2% on average. Its competing phases and elements may have used any of our builds. Put on one zero, their energies agreed within 0.13 meV per atom in nine of ten, but about one magnetic run in fifty ended in another state."}, "notes": ["A learned potential took the relaxation's first steps, and DFT finished it. No distortion of lower symmetry was looked for, except any that an order of spins or orbitals brings, so the crystal may be unstable against one.", "The hull is built from a list of measured and predicted phases of these elements, in the same method. Most of those were relaxed by a learned potential and then loosely by DFT, which in a few left the potential's cell as it was.", "In our tests the cohesive energies of 22 transition metals missed by 0.4 eV per atom on average, and a compound carries its elements' errors in proportion.", "The states at the Fermi level are averaged over about 0.1 eV.", "A label such as Cr1 counts that element's sites, in the structure's order.", "Our list of phases has no other structure of this formula, so none was compared.", "The relaxed crystal is itself among the listed phases, one from the Materials Project.", "r²SCAN puts the magnetic metals Cr, Fe and Co too low in energy beside many of their compounds, so one that has been made can seem unstable, most of all where that element is among its competing phases. In our tests, the formation energies of CoSb, Co₂P, Zr₂Co, HfCo₂, FeGe, FeSi and Cr₃Si lay about 0.1 to 0.2 eV per atom above measured ones, but those of Pt's alloys with Cr or Fe (CrPt₃, FePt, FePt₃ and Fe₃Pt) lay about as far below.", "r²SCAN can give a metal moments that are too large, or that the real one lacks, and can choose the wrong order."], "caution": "Some of these results are doubtful; see the notes after them.", "values": {"formation_energy_eV_per_atom": -0.328, "energy_above_hull_meV_per_atom": 22, "cohesive_energy_eV_per_atom": 5.55, "band_gap_eV": 0.0, "states_at_fermi_level_per_eV_per_atom": 0.4, "unenhanced_sommerfeld_coefficient_mJ_per_K2_per_mol_of_atoms": 0.93, "density_g_per_cm3": 5.84, "volume_Å3_per_atom": 7.95, "magnetic_order": "antiferromagnetic", "kind_of_order_is_decided_in_this_method": false, "net_moment_μB_per_formula_unit": 0.0, "dimensions_of_bonding": 3, "is_polar": true, "nearest_neighbours_Å": {"B–B": 1.7, "Ni–B": 2.1, "Cr–B": 2.12}, "neighbours": {"Cr1": "7 B (2 at 2.12, 1 at 2.13 and 4 at 2.18 Å), 4 Ni at 2.68 Å and 6 Cr (2 at 2.75, 2 at 2.93 and 2 at 3.07 Å)", "Cr2": "12 B (4 at 2.28, 6 at 2.30 and 2 at 2.38 Å), 2 Ni at 2.73 Å and 6 Cr (2 at 2.93, 2 at 2.95 and 2 at 3.07 Å)", "Cr3": "12 B (8 at 2.29, 2 at 2.30 and 2 at 2.38 Å) and 8 Cr at 2.75 to 3.07 Å", "Ni": "7 B (2 at 2.10, 1 at 2.15 and 4 at 2.18 Å) and 6 Cr (4 at 2.68 and 2 at 2.73 Å)", "B1": "3 B (1 at 1.71 and 2 at 1.75 Å) and 6 Cr (2 at 2.12 and 4 at 2.29 Å)", "B2 and B5": "3 B at 1.70 to 1.71 Å and 6 Cr at 2.28 to 2.30 Å", "B3": "2 B at 1.74 Å (115° apart), 3 Cr (1 at 2.13 and 2 at 2.38 Å) and 4 Ni at 2.18 Å", "B4": "2 B at 1.75 Å (114° apart), 1 Ni at 2.15 Å and 6 Cr (4 at 2.18 and 2 at 2.38 Å)", "B6": "3 B (1 at 1.71 and 2 at 1.74 Å), 2 Ni at 2.10 Å and 4 Cr at 2.30 Å"}, "shortest_distances_of_other_pairs_Å": {"Ni–Ni": 2.93}, "lowest_mixture_of_other_formulas": [{"formula": "CrB2", "space_group": "P6/mmm", "share_of_atoms": 0.675, "formation_energy_eV_per_atom": -0.351, "structure_is_from": "the Materials Project"}, {"formula": "Ni4B3", "space_group": "Pnma", "share_of_atoms": 0.175, "formation_energy_eV_per_atom": -0.283, "structure_is_from": "the Materials Project"}, {"formula": "CrB", "space_group": "I4_1/amd", "share_of_atoms": 0.15, "formation_energy_eV_per_atom": -0.424, "structure_is_from": "the Materials Project"}], "energy_above_that_mixture_meV_per_atom": 22}, "structure": {"cell": {"a": 2.933, "b": 3.071, "c": 17.646}, "sites": [["Cr", "2a", 0, 0, 0], ["Cr", "2a", 0, 0, 0.2768], ["Cr", "2b", 0.5, 0, 0.132], ["Ni", "2b", 0.5, 0, 0.4072], ["B", "2a", 0, 0, 0.5832], ["B", "2a", 0, 0, 0.68], ["B", "2a", 0, 0, 0.8795], ["B", "2b", 0.5, 0, 0.5292], ["B", "2b", 0.5, 0, 0.7292], ["B", "2b", 0.5, 0, 0.8262]], "relaxed_in": "r²SCAN", "before_relaxation": {"source": "a calculated one from the Materials Project", "space_group": "Amm2", "cell": {"a": 2.957, "b": 2.989, "c": 17.822}, "sites": [["Cr", "2a", 0, 0, 0], ["Cr", "2a", 0, 0, 0.2755], ["Cr", "2b", 0.5, 0, 0.1327], ["Ni", "2b", 0.5, 0, 0.4057], ["B", "2a", 0, 0, 0.5826], ["B", "2a", 0, 0, 0.6798], ["B", "2a", 0, 0, 0.8778], ["B", "2b", 0.5, 0, 0.5285], ["B", "2b", 0.5, 0, 0.7281], ["B", "2b", 0.5, 0, 0.8245]]}}, "notes_on_the_results": {"notes": ["The formation energy is relative to antiferromagnetic bcc Cr, ferromagnetic fcc Ni and α-rhombohedral B.", "The magnetic order is undecided, since the lowest states are too close to rank with confidence.", "In its magnetic order, a distortion shifts atoms by up to 0.01 Å, which is averaged out in the structure that is given."]}, "run_times": {"relaxation_and_ground_state": ["The learned potential PET-OMat, first guess at the structure, which DFT may not use (10 atoms): 9 s on 4 vCPUs (AMD EPYC).", "r²SCAN single point (10 atoms, 120 k-points, spin-polarised): 98 s on 4 vCPUs (AMD EPYC).", "r²SCAN relaxation, 7 runs (spin-polarised): from 19 s (10 atoms, 528 k-points, 6 steps) to 55 s (20 atoms, 240 k-points, 7 steps) on 16 vCPUs (AMD EPYC), summing to 4.0 min.", "r²SCAN single point, 9 runs (10 atoms, light settings): from 15 s (640 k-points) to 41 s (640 k-points, spin-polarised) on 4 vCPUs, summing to 3.9 min.", "r²SCAN single point, 21 runs (spin-polarised): from 12 s (10 atoms, 800 k-points, light settings) to 93 s (20 atoms, 400 k-points, light settings) on 16 vCPUs (AMD EPYC), summing to 10 min.", "r²SCAN relaxation, with its SCF unconverged (10 atoms, 384 k-points, spin-polarised, 2 steps): 2.1 min on 16 vCPUs (AMD EPYC).", "r²SCAN relaxation (10 atoms, 384 k-points, spin-polarised, 10 steps): 5.5 min on 16 vCPUs (AMD EPYC).", "r²SCAN single point with band energies (20 atoms, 800 k-points, bands at 463 k-points, spin-polarised): 2.1 min on 16 vCPUs (AMD EPYC).", "Together these used 6.8 vCPU-hours."]}}